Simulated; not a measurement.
{"formula": "Rb5Co2O4", "space_group": "P-1", "property": "magnetic ground state among collinear orders", "method": {"name": "r²SCAN", "program": "dft", "known_error": "On insulators without a U in our tests, it told rightly whether a magnet has a net moment or is an antiferromagnet in 124 of 135, missed measured ordered moments by 0.4 μB on average, and gave an order to 9 of 22 that really have none. Its competing phases and elements may have used one too. Put on one zero, their energies agreed within 0.13 meV per atom in nine of ten, but about one magnetic run in fifty ended in another state."}, "notes": ["The moments are spins alone, and a site's is that within a sphere whose radius is about 0.4 of its atom's shortest bond.", "A label such as Co1 counts that element's sites, in the structure's order.", "r²SCAN puts the magnetic metals Cr, Fe and Co too low in energy beside many of their compounds, so this crystal's energy above the hull may be too high."], "caution": "Some of these results are doubtful; see the notes after them.", "structure": {"cell": {"a": 6.932, "b": 9.193, "c": 9.569, "alpha": 62.03, "beta": 90, "gamma": 71.86}, "sites": [["Rb", "2i", 0.0989, 0.1692, 0.2215], ["Rb", "2i", 0.0985, 0.5607, 0.2223], ["Rb", "2i", 0.2664, 0.9513, 0.9762], ["Rb", "2i", 0.384, 0.3559, 0.6362], ["Rb", "2i", 0.3765, 0.8342, 0.6146], ["Co", "2i", 0.0171, 0.2078, 0.5791], ["Co", "2i", 0.39, 0.4248, 0.971], ["O", "2i", 0.1838, 0.8027, 0.3082], ["O", "2i", 0.2312, 0.2076, 0.4808], ["O", "2i", 0.3167, 0.2663, 0.9558], ["O", "2i", 0.3143, 0.6441, 0.9489]], "relaxed_in": "r²SCAN", "starting_structure": "a calculated one from the Materials Project"}, "values": {"magnetic_order": "antiferromagnetic", "kind_of_order_is_decided_in_this_method": true, "net_moment_μB_per_formula_unit": 0.0, "site_moments_μB": {"Co1": [1.67, -1.67], "Co2": [2.14, -2.14], "O1": [0.12, -0.12], "O2": [0.13, -0.13], "O3": [0.23, -0.23], "O4": [0.05, -0.05]}, "list_of_orders": [{"order": "spins opposed in all of the Co2–Co2 pairs at 2.69 Å, none of the Co1–Co1 pairs at 4.79 Å, all of the Co1–Co2 pairs at 4.89 Å and none of the Co2–Co2 pairs at 5.25 Å", "energy_meV_per_magnetic_atom": -40}, {"order": "spins opposed in all of the Co2–Co2 pairs at 2.69 Å, none of the Co1–Co1 pairs at 4.79 Å, none of the Co1–Co2 pairs at 4.89 Å and none of the Co2–Co2 pairs at 5.25 Å", "energy_meV_per_magnetic_atom": -39}, {"order": "the ground state's order (spins opposed in all of the Co2–Co2 pairs at 2.69 Å, all of the Co1–Co1 pairs at 4.79 Å, all of the Co1–Co2 pairs at 4.89 Å and all of the Co2–Co2 pairs at 5.25 Å)", "energy_meV_per_magnetic_atom": -30}, {"order": "parallel spins", "energy_meV_per_magnetic_atom": 0}]}, "ground_state": {"method": "r²SCAN", "program": "dft", "energy_above_hull_meV_per_atom": 4}, "notes_on_the_results": {"notes": ["By their coarse meshes of k-points, the list's energies can be several meV off.", "Spins are opposed in all of the Co2–Co2 pairs at 2.56 Å. The spins form alternating (111) layers, 2.3 to 3.3 Å apart.", "This is the lowest state found from 40 collinear starts. The list's distances and energies, per Co, are from rougher runs with fewer k-points, on the structure relaxed from parallel spins. With the two compared states relaxed and with the full k-points, this state lies 43 meV per Co below parallel spins. The order that is lowest in the list ends 0.9 meV per Co above this one. The list leaves out further states, from −30 up.", "Without a U, the gap in r²SCAN of a compound with moments on an open d shell can be several times too narrow."]}}